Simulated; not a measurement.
{"formula": "In3HfF7", "space_group": "Cm", "property": "relaxed structure and formation energy", "method": {"name": "r²SCAN", "program": "dft", "known_error": "On layered and molecular crystals in our tests, it missed measured formation enthalpies by 0.09 eV per atom on average, and without dispersion forces made volumes 4% too large. Its competing phases and elements may have used one too. Put on one zero, their energies agreed within 0.13 meV per atom in nine of ten, but about one magnetic run in fifty ended in another state."}, "notes": ["The values with spin–orbit coupling rest on a further run, with no atom moved. All the others leave it out.", "The hull is built from a list of measured and predicted phases of these elements, in the same method. Most of those were relaxed by a learned potential and then loosely by DFT, which in a few left the potential's cell as it was.", "In our tests the cohesive energies of 22 transition metals missed by 0.4 eV per atom on average, and a compound carries its elements' errors in proportion.", "A label such as In1 counts that element's sites, in the structure's order.", "The formation energy is relative to tetragonal In, hcp Hf and F₂ molecules.", "Our list of phases has no other structure of this formula, so none was compared.", "The gap of a halide in r²SCAN is typically 25 to 35% too narrow, by our tests."], "caution": "Some of these results are doubtful; see the notes after them.", "values": {"formation_energy_eV_per_atom": -2.822, "energy_above_hull_meV_per_atom": 56, "cohesive_energy_eV_per_atom": 4.61, "band_gap_eV": 2.66, "gap_is_direct": false, "least_direct_gap_eV": 3.11, "density_g_per_cm3": 4.97, "volume_Å3_per_atom": 19.9, "magnetic_order": "none", "formation_energy_with_spin_orbit_eV_per_atom": -2.816, "band_gap_with_spin_orbit_eV": 2.64, "least_direct_gap_with_spin_orbit_eV": 3.09, "dimensions_of_bonding": 2, "is_polar": true, "nearest_neighbours_Å": {"Hf–F": 1.97, "In–F": 2.29}, "neighbours": {"In1": "4 F (1 at 2.29, 1 at 2.42 and 2 at 2.75 Å, the nearest two 75° apart) [InF₄, all to one side, with angles of 74, 75, 93 and 145°; 1 more F at 3.17 Å]", "In2": "4 F at 2.38 to 2.76 Å [InF₄, all to one side, with angles of 60 to 112°; 1 more F at 3.20 Å]", "Hf": "6 F at 1.97 to 2.04 Å [HfF₆ octahedron, angles 84 to 94°]", "F1": "3 In (1 at 2.29 and 2 at 2.38 Å)", "F2 and F4": "1 Hf at 2.03 to 2.04 Å and 2 In at 2.52 to 2.76 Å", "F3": "1 Hf at 1.99 Å and 1 In at 2.42 Å (Hf–F–In 144°)", "F5": "1 Hf at 1.97 Å and 1 In at 2.75 Å (Hf–F–In 121°)"}, "shortest_distances_of_other_pairs_Å": {"In–In": 3.78, "In–Hf": 3.85}, "lowest_mixture_of_other_formulas": [{"formula": "InHf3F15", "space_group": "R-3c", "share_of_atoms": 0.576, "formation_energy_eV_per_atom": -3.815, "structure_is_by_analogy": true}, {"formula": "InF2", "space_group": "C2/c", "share_of_atoms": 0.273, "formation_energy_eV_per_atom": -2.498, "structure_is_from": "Alexandria"}, {"formula": "In", "share_of_atoms": 0.151}], "energy_above_that_mixture_meV_per_atom": 56}, "structure": {"cell": {"a": 8.403, "b": 8.125, "c": 7.126, "beta": 115.85}, "sites": [["In", "2a", 0, 0, 0], ["In", "4b", 0.0186, 0.2328, 0.5339], ["Hf", "2a", 0.5447, 0, 0.1023], ["F", "2a", 0.018, 0, 0.3307], ["F", "2a", 0.4137, 0, 0.2831], ["F", "2a", 0.6963, 0, 0.9519], ["F", "4b", 0.197, 0.3234, 0.3047], ["F", "4b", 0.3905, 0.1781, 0.9299]], "relaxed_in": "r²SCAN", "before_relaxation": {"source": "a calculated one from the Alexandria database", "space_group": "Cm", "cell": {"a": 8.761, "b": 8.632, "c": 7.016, "beta": 119.67}, "sites": [["In", "2a", 0, 0, 0], ["In", "4b", 0.0244, 0.2356, 0.5301], ["Hf", "2a", 0.5156, 0, 0.057], ["F", "2a", 0.0337, 0, 0.3462], ["F", "2a", 0.3657, 0, 0.2026], ["F", "2a", 0.675, 0, 0.9282], ["F", "4b", 0.1603, 0.3323, 0.2749], ["F", "4b", 0.3639, 0.166, 0.8497]]}}, "notes_on_the_results": {"notes": ["DFT reaches this structure both by itself and after a learned potential has taken the relaxation's first steps. No distortion of lower symmetry was looked for, except any that an order of spins or orbitals brings, so the crystal may be unstable against one.", "The crystal's relaxation moved far from the starting structure.", "Through its 4 F, In1 shares corners with 2 In (In–F–In 127°) and 3 Hf. Through its 4 F, In2 shares an edge with 1 Hf, and corners with 5 In (In–F–In 105 to 127°) and 1 Hf. Through its 6 F, Hf shares edges with 2 In, and corners with 5 In.", "The strongest bonds, judged by their lengths, form layers, and the shortest contact between those is In–F at 3.20 Å.", "No moments survive from a start with parallel spins.", "The band gap is indirect, from the zone-boundary point k = (0.5, 0.5, 0) to a point near k = (0.94, 0, −0.35). The least direct gap lies at a point near k = (0.81, 0, −0.22). Here k is in the reciprocal axes of the conventional cell."]}, "run_times": {"relaxation_and_ground_state": ["The learned potential PET-MAD, first guess at the structure, which DFT may not use (11 atoms): 16 s on 4 vCPUs (AMD EPYC).", "r²SCAN single point, 3 runs (11 atoms): from 10 s (32 k-points) to 18 s (45 k-points, spin-polarised) on 4 vCPUs (AMD EPYC), summing to 46 s.", "r²SCAN relaxation, 3 runs (11 atoms): from 17 s (32 k-points, 4 steps) to 32 s (45 k-points, 9 steps) on 4 vCPUs (AMD EPYC), summing to 79 s.", "r²SCAN relaxation (11 atoms, 175 k-points, 2 steps): 10 s on 16 vCPUs (AMD EPYC).", "r²SCAN single point with band energies (11 atoms, 45 k-points, bands at 108 k-points): 11 s on 16 vCPUs (AMD EPYC).", "r²SCAN single point with band energies, 2 runs (11 atoms, 45 k-points): 16 s (bands at 30 k-points) and 23 s (bands at 47 k-points) on 4 vCPUs (AMD EPYC).", "r²SCAN+SOC single point with band energies (11 atoms, 32 k-points, bands at 14 k-points): 12 s on 16 vCPUs (AMD EPYC).", "Together these used 21 vCPU-minutes."]}}